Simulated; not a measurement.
{"formula": "I", "space_group": "Cmce", "property": "sound speeds, the Debye temperature, and rough estimates of the thermal conductivity", "method": {"name": "Christoffel's equation for sound, starting from the crystal as relaxed in PBE+D3", "program": "dft", "run_in": "PBE+D3", "by_quantity": ["Debye temperature, longitudinal speed of sound, transverse speed of sound: PBE+D3, from the elastic constants"], "in_general": "The elastic constants, from strained cells in the ground state's own method, give the speeds and the Debye temperature. Cahill's model gives the conductivity of a glass, and Slack's formula a rough one for the crystal, with no scattering calculated and the anharmonicity guessed from Poisson's ratio. In our test on 51 measured crystals, with r²SCAN's elastic constants, Slack's was typically off by a factor of 2.6, either way. The ground state's own program gives the stresses. Our own scripts fit the elastic constants to them, and apply the published formulas."}, "structure": {"cell": {"a": 7.347, "b": 4.484, "c": 9.647}, "sites": [["I", "8f", 0, 0.1714, 0.1224]], "relaxed_in": "PBE+D3", "starting_structure": "a measured one from the Crystallography Open Database"}, "values": {"longitudinal_sound_speed_of_a_polycrystal_in_km/s": 2.28, "shear_sound_speed_of_a_polycrystal_in_km/s": 1.37, "Debye_mean_of_the_sound_speeds_in_km/s": 1.34, "highest_sound_speed_in_any_direction_in_km/s": 3.57, "lowest_sound_speed_in_any_direction_in_km/s": 0.82, "acoustic_impedance_of_a_polycrystal_in_MRayl": 12.1, "Debye_temperature_from_the_elastic_constants_in_K": 117, "least_lattice_thermal_conductivity_at_300_K_by_Cahill's_model_in_W/(m_K)": 0.24, "lattice_thermal_conductivity_at_300_K_by_Slack's_formula_in_W/(m_K)": 1.6}, "notes_on_the_results": {"notes": ["Sound, from the elastic constants by the DFT code's PBE+D3: in a polycrystal 2.28 km/s lengthwise and 1.37 in shear, from a bulk modulus of 14.3 GPa, a shear modulus of 9.9 GPa and a density of 5.30 g/cm³. Its acoustic impedance is 12.1 MRayl.", "The three waves' speeds in km/s are 1.81, 1.12 and 0.82 along a; 2.52, 2.24 and 1.12 along b; 3.10, 2.52 and 0.82 along c. Over all directions they range from 0.82 to 3.57.", "Debye temperature: 117 K, from a mean speed of 1.34 km/s, which is over the single crystal's directions and weights the slowest waves most.", "Cahill's model gives 0.24 W/(m K) at 300 K for the conductivity that its lattice would have as a glass, which is roughly the least that it could have.", "Slack's formula gives 1.6 W/(m K) at 300 K, for 4 atoms in the primitive cell and a Grüneisen parameter of 1.36, which is only guessed from Poisson's ratio, 0.22. No scattering of phonons was calculated."]}, "run_times": {"this_calculation": ["PBE+D3 relaxation in a fixed cell for the elastic constants, 7 runs (4 atoms, 384 k-points): from 17 s (1 step) to 58 s (4 steps) on 4 vCPUs, summing to 4.5 min."]}}